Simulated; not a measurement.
{"formula": "In2Sn2S5", "space_group": "C2/m", "property": "band gap under pressure", "method": {"name": "r²SCAN+rVV10, from cells of slightly less and more volume with the shape and atoms relaxed, at 0 K", "program": "dft", "known_error": "In our tests of r²SCAN on nine mostly stiff crystals without moments, the gap's dE/d ln V was on average 1.0 eV from the measured one and its dE/dP 7 meV per GPa, though a soft crystal's error per GPa can be many times that."}, "notes": ["Its molecules, chains or layers are only weakly bound to one another, so the modulus, and any slope per GPa, is rough.", "The slopes leave out spin–orbit coupling, which can change them."], "caution": "Some of these results are doubtful; see the notes after them.", "structure": {"cell": {"a": 17.061, "b": 4.065, "c": 6.538, "beta": 96.12}, "sites": [["In", "4i", 0.1412, 0, 0.8843], ["Sn", "4i", 0.441, 0, 0.672], ["S", "2a", 0, 0, 0], ["S", "4i", 0.1431, 0, 0.516], ["S", "4i", 0.3213, 0, 0.9053]], "relaxed_in": "r²SCAN+rVV10", "starting_structure": "a calculated one from the Alexandria database"}, "values": {"gap_slope_with_pressure_meV_per_GPa": null, "gap_slope_with_log_volume_eV": null, "least_direct_gap_slope_with_log_volume_eV": null, "hydrostatic_bulk_modulus_GPa": 31.0}, "ground_state": {"method": "r²SCAN+rVV10", "program": "dft", "energy_above_hull_meV_per_atom": 85, "band_gap_eV": 0.3, "band_gap_with_spin_orbit_eV": 0.29, "magnetic_order": "none"}, "notes_on_the_results": {"notes": ["With 1% less and more volume (steps of 0.01 in ln V), and the shape and atoms relaxed, the pressure changes by +0.33 and −0.29 GPa, which is a bulk modulus of 31.0 GPa. Each 1% of volume changes a by 0.82%, b by 0.03% and c by 0.13%, and the angles too.", "The r²SCAN+rVV10 gap changes by −57 meV when squeezed and by +25 meV when stretched. Those make no single slope. The squeezed side alone gives a dE/d ln V of 5.70 eV and the stretched side 2.53, and neither counts as a result.", "The least direct gap changes by −8 meV when squeezed and by +12 meV when stretched. Those make no single slope. The squeezed side alone gives a dE/d ln V of 0.76 eV and the stretched side 1.17, and neither counts as a result.", "The remaining notes are on the crystal's structure and ground state.", "In r²SCAN+rVV10, a gap as narrow as this crystal's is often half the real one, or less."]}, "run_times": {"this_property": ["r²SCAN+rVV10 relaxation in a fixed cell, 9 runs (9 atoms, 200 k-points): from 8 s (1 step) to 19 s (6 steps) on 16 vCPUs (AMD EPYC), summing to 2.0 min.", "r²SCAN+rVV10 single point with band energies, 2 runs (9 atoms, 135 k-points, bands at 172 k-points): 7 to 8 s each on 16 vCPUs (AMD EPYC).", "Together these used 37 vCPU-minutes."]}}